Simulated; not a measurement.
{"formula": "CeCuOS", "space_group": "P4/nmm", "property": "orbital make-up of the electronic states", "method": {"name": "r²SCAN, with Löwdin's projections of the states", "program": "our DFT code", "known_error": "In our tests on 61 crystals, our DFT code and VASP agreed within 0.05 eV on a centre and 1 point on a share nine times in ten, but another choice of orbitals often changes a share by 10 to 60% of itself, and typically moves a centre by 0.1 eV, or by 0.3 for an early metal's d and 0.7 for a metal's p."}, "notes": ["Our DFT code projects the states on free atoms' orbitals, made orthogonal by Löwdin's method, and our own script averages over energy, so counts and shares are approximate.", "A shell's centre is the mean energy of the middle 80% of its filled states, over all its element's atoms, and its marks are the means around their 10% and 90% points. Its count includes its share of the bonds, so a formally empty shell has one too.", "What a shell has below the lowest energy that is counted, as in the 2s bands of N, O and F, is left out, so its count can be short.", "Energies are from the valence-band top, and states are counted down to −12 eV. A shell may have gaps between its marks, so its centre is a mean and needn't be a level. Weight in a distant band can pull a mark far out, and the centre too.", "The shares of the highest filled and the lowest empty state are means over any states that are degenerate with them. Those within 0.3 eV can differ, since a flatter band nearby can outweigh that state.", "The rest of the states lies in shells that aren't named, such as most elements' outer s, or in no orbital, as between the atoms. Most metals' empty p shells aren't projected on, so their neighbours' counts and shares take in part of that weight.", "The d shell of Ce is wide enough to take in part of the neighbours' states, so its weight in the filled states can be too high.", "These states are calculated without spin–orbit coupling, which would split Ce 4f.", "The remaining notes are on the crystal's structure and ground state.", "r²SCAN leaves the 4f electron of trivalent Ce at the Fermi level, which can make an insulator a metal. A partly filled 4f shell has several states in r²SCAN, and a calculation can end in one that is up to 0.1 eV per atom above the lowest. r²SCAN binds monovalent Cu in oxides too weakly against divalent Cu and the metal, by about 0.1 eV for each Cu atom in our test against measurement. So it makes Cu₂O unstable against CuO and Cu, though the real one is stable.", "Beside the open 4f shell of trivalent Ce, Eu or Yb, the gap in r²SCAN usually opens at the 4f levels, and was 4 to 8 times too narrow in our tests on five oxides.", "r²SCAN can choose the wrong magnetic order, or give one to a crystal that really has none."], "caution": "The crystal's structure or ground state is in some doubt; see the notes after the results.", "values": {"filled_shells": {"Ce 5d": {"electrons_per_atom": 1.3, "centre_eV": -5.33, "lower_mark_eV": -6.6, "upper_mark_eV": -3.0}, "Ce 4f": {"electrons_per_atom": 1.2, "centre_eV": -0.67, "lower_mark_eV": -4.6, "upper_mark_eV": -0.1}, "Cu 3d": {"electrons_per_atom": 9.8, "centre_eV": -3.4, "lower_mark_eV": -5.3, "upper_mark_eV": -2.1}, "O 2p": {"electrons_per_atom": 4.7, "centre_eV": -4.92, "lower_mark_eV": -5.9, "upper_mark_eV": -3.9}, "S 3p": {"electrons_per_atom": 4.9, "centre_eV": -5.15, "lower_mark_eV": -7.0, "upper_mark_eV": -2.0}}, "shares_within_0.3_eV_of_the_valence_band_top_percent": {"Ce 4f": 95, "Ce 5d": 2, "S 3p": 1, "O 2p": 1, "Cu 3d": 1, "the rest": 1}, "shares_within_0.3_eV_of_the_conduction_band_bottom_percent": {"Ce 4f": 72, "Ce 5d": 17, "Cu 3d": 2, "S 3p": 2, "O 2p": 1, "the rest": 8}, "shares_of_the_highest_filled_state_percent": {"Ce 4f": 90, "O 2p": 3, "Ce 5d": 3, "S 3p": 2, "Cu 3d": 1}, "shares_of_the_lowest_empty_state_percent": {"Ce 4f": 68, "Ce 5d": 23, "O 2p": 1, "the rest": 8}, "other_spins_edge_below_the_valence_band_top_eV": 1.31, "other_spins_edge_above_the_conduction_band_bottom_eV": 0.39, "top_and_bottom_have_opposite_spins": false}, "structure": {"origin_choice": 2, "cell": {"a": 3.939, "c": 8.476}, "sites": [["Ce", "2c", 0.25, 0.25, 0.3522], ["Cu", "2a", 0.75, 0.25, 0], ["O", "2b", 0.75, 0.25, 0.5], ["S", "2c", 0.25, 0.25, 0.8381]], "relaxed_in": "r²SCAN", "starting_structure": "a calculated one from the Materials Project"}, "ground_state": {"method": "r²SCAN", "program": "our DFT code", "energy_above_hull_meV_per_atom": 47, "magnetic_order": "ferromagnetic", "kind_of_order_is_decided_in_this_method": false}, "notes_on_the_results": {"notes": ["The remaining notes are on the crystal's structure and ground state.", "The magnetic order is undecided, since an order that lay near or below parallel spins in rougher runs has no final run on this structure.", "A distortion to a lower symmetry shifts atoms by up to 0.02 Å, which is averaged out in the structure that is given."]}, "run_times": {"this_property": ["Our DFT code, r²SCAN single point with density of states (16 atoms, 128 k-points, 686-point k-mesh for the density of states, spin-polarised): 5.8 min on 16 vCPUs (AMD EPYC)."]}}